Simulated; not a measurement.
{"formula": "Ba2CuTe2F2", "space_group": "P-4m2", "property": "Bader charges", "method": {"name": "r²SCAN+rVV10, with Bader's analysis of the density", "program": "our DFT code", "known_error": "In our tests on over 100 crystals, our DFT code's and VASP's mean charges of an element differed by 0.01 e in the median, and by about 0.3 e at most, in perchlorates, where our DFT code's match a calculation with all the electrons."}, "notes": ["A Bader charge is not an oxidation state: in a salt it's usually smaller, and in an alloy it also counts how the atoms share the space.", "Our own script averages the atoms' charges, and gives any maximum of the density on a bond between two like atoms of a non-metal or metalloid to those atoms.", "Electrons between the atoms, as in an electride, count as an atom's unless the density has a maximum there.", "The values leave out spin–orbit coupling."], "caution": "The crystal's structure or ground state is in some doubt; see the notes after the results.", "values": {"mean_charges_e": {"Ba": 1.55, "Cu": 0.16, "Te": -0.77, "F": -0.86}, "mean_basin_volumes_Å3": {"Ba": 24.8, "Cu": 15.6, "Te": 39.7, "F": 14.8}}, "structure": {"cell": {"a": 4.485, "c": 8.674}, "sites": [["Ba", "2g", 0, 0.5, 0.3359], ["Cu", "1a", 0, 0, 0], ["Te", "2g", 0, 0.5, 0.8532], ["F", "1c", 0.5, 0.5, 0.5], ["F", "1d", 0, 0, 0.5]], "relaxed_in": "r²SCAN+rVV10", "starting_structure": "a calculated one from the Open Quantum Materials Database"}, "ground_state": {"method": "r²SCAN+rVV10", "program": "our DFT code", "energy_above_hull_meV_per_atom": 33, "magnetic_order": "none"}, "notes_on_the_results": {"notes": ["The remaining notes are on the crystal's structure and ground state.", "Spin–orbit coupling takes the ground state's density of states at the Fermi level from 0.54 to 0.38 per eV per atom. So large a change may come from a sharp peak, and is then unreliable."]}, "run_times": {"this_property": ["Our DFT code, r²SCAN+rVV10 single point with Bader charges (7 atoms, 486 k-points): 37 s on 4 vCPUs (AMD EPYC)."]}}